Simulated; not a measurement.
{"formula": "SbO(SO4)", "space_group": "P-1", "property": "elastic stiffness", "method": {"name": "r²SCAN, from the stresses under strains of about 1% with the atoms relaxed, at 0 K", "program": "dft", "known_error": "In our tests of r²SCAN on semiconductors and insulators without moments, the bulk modulus was typically 6% from the measured one (167 crystals), and the shear modulus 4%, mostly too high (57)."}, "notes": ["The constants are the independent ones, in Voigt's notation, with x along a and y in the plane of a and b.", "The first three moduli are a polycrystal's, as Hill's means of Reuss's and Voigt's bounds, and they give the sound speeds and the Debye temperature. The hydrostatic bulk modulus is a single crystal's, in the limit of zero pressure. The minimum conductivity is Cahill's estimate of what vibrations alone would carry in the same solid fully disordered, at high temperature, and isn't the crystal's.", "An elastically stable crystal can still have unstable vibrations.", "The values leave out spin–orbit coupling.", "The remaining notes are on the crystal's structure and ground state.", "The gap in r²SCAN is typically 20 to 30% too narrow, by our tests."], "caution": "Some of these results are doubtful; see the notes after them.", "values": {"bulk_modulus_GPa": 49.8, "shear_modulus_GPa": 29.2, "young_modulus_GPa": 73.2, "poisson_ratio": 0.25, "elastically_stable": true, "elastic_constants_GPa": {"C11": 90.8, "C12": 39.2, "C13": 43.0, "C22": 69.5, "C23": 48.0, "C33": 150, "C44": 41.7, "C55": 47.6, "C66": 38.1, "C14": -7.2, "C15": -1.5, "C16": 27.1, "C24": -7.3, "C25": -12.0, "C26": 27.5, "C34": 19.0, "C35": 38.6, "C36": 29.9, "C45": 24.0, "C46": -12.1, "C56": -2.8}, "density_g_per_cm3": 4.01, "hydrostatic_bulk_modulus_GPa": 36.1, "bulk_modulus_bounds_GPa": [36.1, 63.4], "shear_modulus_bounds_GPa": [20.8, 37.5], "universal_anisotropy_index": 4.8, "bulk_over_shear_modulus": 1.71, "young_moduli_along_x_y_z_GPa": [62.5, 31.8, 64.5], "linear_compressibilities_along_x_y_z_per_TPa": [8.75, 15.6, 3.42], "longitudinal_sound_speed_km_per_s": 4.7, "transverse_sound_speed_km_per_s": 2.7, "mean_sound_speed_km_per_s": 3.0, "debye_temperature_K": 372, "minimum_lattice_thermal_conductivity_W_per_m_K": 0.98}, "structure": {"cell": {"a": 5.172, "b": 5.684, "c": 7.596, "alpha": 67.92, "beta": 70.12, "gamma": 87.89}, "sites": [["Sb", "1a", 0, 0, 0], ["Sb", "1b", 0, 0, 0.5], ["S", "2i", 0.4087, 0.6263, 0.2353], ["O", "2i", 0.0981, 0.9508, 0.758], ["O", "2i", 0.3073, 0.77, 0.0644], ["O", "2i", 0.2821, 0.3309, 0.8555], ["O", "2i", 0.3072, 0.7179, 0.4006], ["O", "2i", 0.3337, 0.3542, 0.3036]], "relaxed_in": "r²SCAN", "starting_structure": "a calculated one from the Alexandria database"}, "ground_state": {"method": "r²SCAN", "program": "dft", "energy_above_hull_meV_per_atom": 64, "magnetic_order": "none"}, "notes_on_the_results": {"notes": ["The crystal is so anisotropic that its polycrystal's moduli are only a rough guide."]}, "run_times": {"this_property": ["r²SCAN relaxation in a fixed cell for the elastic constants, 13 runs (14 atoms, 120 k-points): from 11 s (1 step) to 45 s (7 steps) on 16 vCPUs (Intel Xeon), summing to 6.9 min."]}}